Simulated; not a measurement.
{"series": "The resistance of the Σ5 (001) twist boundary in C11b conductors", "what_changes": "the conductor, and with it any crystal structure and the boundary's lowest form, such as which element lies on its plane", "about": "These values are gathered from the members' own records, and the series may have further members that aren't given here. A pair of members is compared in the methods that have both. The methods disagree on it if two put it in opposite orders, each by more than any stated margin, and it's otherwise too close to tell if one is within that margin. Signs are counted likewise. A percentage is null where the mean size is within the margin. Agreement between methods doesn't show that they're right.", "quantities": [{"quantity": "the specific resistance at 300 K, in fΩ m²", "methods_and_checks": [{"for": ["MoSi2 (C11b)"], "about": "Landauer transmission from plane-wave DFT, in r²SCAN, PBEsol and LAK (the meta-GGA of Lebeda, Aschebrock and Kümmel), across one flat, ordered boundary that r²SCAN relaxed from potentials' proposals. The resistance leaves out the perfect crystals' ballistic one. We found no usable measurement of the resistance of a boundary or fault in such a compound. On elemental metals' clean boundaries this method missed its lab check, as in earlier studies, since real polycrystals resisted up to several times as much."}, {"for": ["WSi2 (C11b)"], "about": "Landauer transmission from plane-wave DFT, in r²SCAN, PBEsol, LAK (the meta-GGA of Lebeda, Aschebrock and Kümmel) and PBEsol+SOC (with spin–orbit coupling), across one flat, ordered boundary that r²SCAN relaxed from potentials' proposals. The resistance leaves out the perfect crystals' ballistic one. We found no usable measurement of the resistance of a boundary or fault in such a compound. On elemental metals' clean boundaries this method missed its lab check, as in earlier studies, since real polycrystals resisted up to several times as much."}], "members": [{"member": "MoSi2 (C11b)", "note": "In r²SCAN, PBEsol and LAK: a crystal has few channels. In PBEsol: the program didn't reach its target for the k-points. In the transmission's longer slab r²SCAN leaves a force of 0.17 eV/Å on a relaxed atom.", "r²SCAN": 48.0, "PBEsol": 38.3, "LAK": 57.2}, {"member": "WSi2 (C11b)", "note": "Few or none of the search's random starts led straight to this form, so a lower one may well exist. In r²SCAN, PBEsol, LAK and PBEsol+SOC: a crystal has few channels. In the transmission's longer slab r²SCAN leaves a force of 0.27 eV/Å on a relaxed atom.", "r²SCAN": 18.6, "PBEsol": 18.0, "LAK": 18.7, "PBEsol+SOC": 14.7}], "agreement": {"margin": 0.02, "all methods": {"on_each_member's_sign": {"agree": 2, "disagree": 0}, "on_each_pair's_order": {"agree": 1, "disagree": 0}}, "PBEsol against r²SCAN": {"on_each_member's_sign": {"agree": 2, "disagree": 0}, "on_each_pair's_order": {"agree": 1, "disagree": 0}, "mean_difference": -5.15, "mean_absolute_difference_as_percent_of_the_mean_size": 15.5, "mean_absolute_difference_in_changes_between_members_as_percent_of_their_mean_size": 31.0}, "LAK against r²SCAN": {"on_each_member's_sign": {"agree": 2, "disagree": 0}, "on_each_pair's_order": {"agree": 1, "disagree": 0}, "mean_difference": 4.65, "mean_absolute_difference_as_percent_of_the_mean_size": 14.0, "mean_absolute_difference_in_changes_between_members_as_percent_of_their_mean_size": 31.0}}}]}